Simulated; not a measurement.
{"formula": "CuScS2", "space_group": "C2/m", "property": "band gap", "method": {"name": "HSE06, without phonons or spin–orbit coupling, but for the values that name the coupling", "program": "dft", "known_error": "In our tests on 80 compounds of Cu or Ag, HSE06 missed the measured gap by 0.35 eV on average, and was usually too narrow."}, "values": {"band_gap_eV": 1.98, "gap_type": "direct", "valence_top_at": "Γ", "conduction_bottom_at": "Γ", "least_direct_gap_eV": 1.98, "band_gap_with_spin_orbit_eV": 1.97}, "measured": ["Measured on ScCuS2 (P3m1): band gap 1.8 eV (optical absorption).", "Measured on ScCuS2 (P3m1): band gap 2.05 eV (powder, diffuse reflection spectroscopy).", "Measured on ScCuS2 (P3m1): smallest direct gap 2.3 eV (optical absorption)."], "structure": {"cell": {"a": 13.703, "b": 3.73, "c": 6.441, "beta": 118.02}, "sites": [["Cu", "4i", 0.0573, 0, 0.3806], ["Sc", "4i", 0.2522, 0, 0.2557], ["S", "4i", 0.1316, 0, 0.7979], ["S", "4i", 0.3713, 0, 0.7061]], "relaxed_in": "r²SCAN", "starting_structure": "a guess, made by putting other elements into another crystal's structure, and relaxing or resizing it with learned potentials"}, "ground_state": {"method": "r²SCAN", "program": "dft", "energy_above_hull_meV_per_atom": 0, "band_gap_eV": 1.21, "magnetic_order": "none"}, "notes_on_the_results": {"notes": ["The gap with spin–orbit coupling is HSE06's, less the 0.01 eV that the coupling takes from the gap in r²SCAN on this structure."]}, "run_times": {"this_property": ["HSE06 single point with band energies (8 atoms, 135 k-points, bands at 4 k-points): 27 s on 16 vCPUs (AMD EPYC).", "r²SCAN+SOC single point with band energies (8 atoms, 60 k-points, with a search for the band edges over many further k-points): 15 s on 16 vCPUs (AMD EPYC).", "Together these used 11 vCPU-minutes.", "Of these, the runs added for a study of the band edges with spin–orbit coupling (methods run: r²SCAN+SOC) used 4.0 vCPU-minutes.", "A calculation may also rest on runs that weren't added for it."]}}